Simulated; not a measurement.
{"formula": "RbTiBr3", "space_group": "P-1", "property": "magnetic ground state among collinear orders", "method": {"name": "r²SCAN+U+rVV10 (U = 1.4 eV on Ti)", "program": "dft", "known_error": "On oxides and halides with a U in our tests, it told rightly whether a magnet has a net moment or is an antiferromagnet in 158 of 184, missed measured ordered moments by 0.3 μB on average, and gave an order to 10 of 11 that really have none. Its competing phases and elements may have used one too. Put on one zero, their energies agreed within 0.13 meV per atom in nine of ten, but about one magnetic run in fifty ended in another state."}, "notes": ["The moments are spins alone, and a site's is that within a sphere whose radius is about 0.4 of its atom's shortest bond.", "A label such as Ti2 counts that element's sites, in the structure's order.", "In our tests on five chlorides and bromides, the gap in r²SCAN with a U was up to 1.5 eV too narrow.", "With a U, an order of the d orbitals can distort a crystal far more than it really does."], "caution": "Some of these results are doubtful; see the notes after them.", "structure": {"cell": {"a": 6.451, "b": 7.447, "c": 7.452, "alpha": 60.03, "beta": 84.05, "gamma": 85.25}, "sites": [["Rb", "2i", 0.2453, 0.3397, 0.3326], ["Ti", "1a", 0, 0, 0], ["Ti", "1d", 0.5, 0, 0], ["Br", "2i", 0.222, 0.8349, 0.3359], ["Br", "2i", 0.237, 0.3357, 0.8322], ["Br", "2i", 0.2905, 0.8312, 0.8318]], "relaxed_in": "r²SCAN+U+rVV10 (U = 1.4 eV on Ti)", "starting_structure": "a calculated one from the Materials Project"}, "values": {"magnetic_order": "antiferromagnetic", "kind_of_order_is_decided_in_this_method": true, "net_moment_μB_per_formula_unit": 0.0, "site_moments_μB": {"Ti2": [1.57, -1.57], "Ti1": [1.57, -1.57]}, "list_of_orders": [{"order": "the ground state's order (spins opposed in all of the Ti–Ti pairs at 3.29 Å, none at 6.57 Å and 2/3 at 7.42 Å)", "energy_meV_per_magnetic_atom": -65}, {"order": "spins opposed in all of the Ti–Ti pairs at 3.29 Å, none at 6.57 Å and none at 7.42 Å", "energy_meV_per_magnetic_atom": -55}, {"order": "spins opposed in half of the Ti–Ti pairs at 3.29 Å, half at 6.57 Å and 2/3 at 7.42 Å", "energy_meV_per_magnetic_atom": -29}, {"order": "spins opposed in none of the Ti–Ti pairs at 3.29 Å, none at 6.57 Å and 2/3 at 7.42 Å", "energy_meV_per_magnetic_atom": -0.3}, {"order": "parallel spins", "energy_meV_per_magnetic_atom": 0}]}, "ground_state": {"method": "r²SCAN+U+rVV10", "program": "dft", "energy_above_hull_meV_per_atom": 0}, "notes_on_the_results": {"notes": ["By their coarse meshes of k-points, the list's energies can be several meV off.", "The crystal's relaxation began in space group P6_3/mmc with 10 atoms in the primitive cell, and didn't keep that symmetry.", "Spins are opposed in all of the Ti1–Ti2 pairs at 3.23 Å. The spins form alternating (2 −1 0) layers, 2.8 Å apart. In the usual hexagonal axes of the undistorted crystal, they are (102) layers.", "This is the lowest state found from 11 collinear starts. The list's distances and energies, per Ti, are from rougher runs with fewer k-points, on the structure relaxed from parallel spins. With the two compared states relaxed and with the full k-points, this state lies 70 meV per Ti below parallel spins. The list leaves out further states, from −55 up.", "The electrons with a U may settle in several states, and this is the lowest that a search found in this cell. The orbitals with a U have less symmetry than the starting structure, and the atoms were free to follow. A run that starts from free atoms' orbitals, with high parallel spins, ends instead in another insulating state. Before DFT's relaxation, which may have begun from a structure that a learned potential had relaxed, that lies 30 meV per atom above the lowest state that a search of the orbitals finds."]}}